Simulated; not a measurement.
{"formula": "Hf3Pd2Ga4", "space_group": "C2/m", "property": "relaxed structure and formation energy", "method": {"name": "r²SCAN", "program": "dft", "known_error": "On alloys and other crystals with few anions or none in our tests, it missed measured formation enthalpies by 0.05 eV per atom and volumes by 1.5% on average. Its competing phases and elements may have used any of our builds. Put on one zero, their energies agreed within 0.13 meV per atom in nine of ten, but about one magnetic run in fifty ended in another state."}, "notes": ["A learned potential took the relaxation's first steps, and DFT finished it. No distortion of lower symmetry was looked for, except any that an order of spins or orbitals brings, so the crystal may be unstable against one.", "The values with spin–orbit coupling rest on a further run, with no atom moved. All the others leave it out.", "The hull is built from a list of measured and predicted phases of these elements, in the same method. Most of those were relaxed by a learned potential and then loosely by DFT, which in a few left the potential's cell as it was.", "In our tests the cohesive energies of 22 transition metals missed by 0.4 eV per atom on average, and a compound carries its elements' errors in proportion.", "The states at the Fermi level are averaged over about 0.1 eV.", "A label such as Hf1 counts that element's sites, in the structure's order.", "The formation energy is relative to hcp Hf, fcc Pd (ferromagnetic in r²SCAN, unlike the real metal; the moments lower that metal by about 10 meV per Pd atom) and α-Ga.", "Our list of phases has no other structure of this formula, so none was compared."], "structure": {"cell": {"a": 9.691, "b": 4.388, "c": 8.251, "beta": 119.43}, "sites": [["Hf", "2a", 0, 0, 0], ["Hf", "4i", 0.3388, 0, 0.3257], ["Pd", "4i", 0.3885, 0, 0.7236], ["Ga", "4i", 0.0808, 0, 0.4121], ["Ga", "4i", 0.2969, 0, 0.9619]], "relaxed_in": "r²SCAN", "before_relaxation": {"source": "a calculated one from the Alexandria database", "space_group": "C2/m", "cell": {"a": 9.751, "b": 4.438, "c": 8.288, "beta": 119.62}, "sites": [["Hf", "2a", 0, 0, 0], ["Hf", "4i", 0.338, 0, 0.3265], ["Pd", "4i", 0.3884, 0, 0.7227], ["Ga", "4i", 0.0782, 0, 0.4095], ["Ga", "4i", 0.2963, 0, 0.9609]]}}, "values": {"formation_energy_eV_per_atom": -0.628, "energy_above_hull_meV_per_atom": 44, "cohesive_energy_eV_per_atom": 4.92, "band_gap_eV": 0.0, "states_at_fermi_level_per_eV_per_atom": 0.63, "unenhanced_sommerfeld_coefficient_mJ_per_K2_per_mol_of_atoms": 1.49, "density_g_per_cm3": 11.16, "volume_Å3_per_atom": 16.98, "magnetic_order": "none", "formation_energy_with_spin_orbit_eV_per_atom": -0.627, "band_gap_with_spin_orbit_eV": 0.0, "states_at_fermi_level_with_spin_orbit_per_eV_per_atom": 0.63, "dimensions_of_bonding": 3, "is_polar": false, "nearest_neighbours_Å": {"Pd–Ga": 2.52, "Hf–Ga": 2.82}, "neighbours": {"Hf1": "8 Ga (4 at 2.86, 2 at 3.04 and 2 at 3.09 Å), 4 Pd at 2.96 Å and 2 Hf at 3.05 Å", "Hf2": "8 Ga at 2.82 to 3.03 Å, 4 Pd (1 at 2.86, 2 at 2.99 and 1 at 3.08 Å) and 2 Hf at 3.03 and 3.05 Å", "Pd": "5 Ga at 2.52 to 2.87 Å and 6 Hf at 2.86 to 3.08 Å", "Ga1": "3 Pd (2 at 2.55 and 1 at 2.82 Å), 1 Ga at 2.60 Å and 6 Hf at 2.91 to 3.09 Å", "Ga2": "2 Pd at 2.52 and 2.87 Å, 2 Ga at 2.57 Å and 6 Hf at 2.82 to 3.04 Å"}, "shortest_distances_of_other_pairs_Å": {"Pd–Pd": 3.97}, "lowest_mixture_of_other_formulas": [{"formula": "HfPdGa", "space_group": "P-62c", "share_of_atoms": 0.556, "formation_energy_eV_per_atom": -0.749, "structure_is_from": "the Materials Project"}, {"formula": "Hf2Ga3", "space_group": "Fdd2", "share_of_atoms": 0.37, "formation_energy_eV_per_atom": -0.561, "structure_is_from": "the Materials Project"}, {"formula": "PdGa", "space_group": "P2_13", "share_of_atoms": 0.074, "formation_energy_eV_per_atom": -0.656, "structure_is_from": "the Materials Project"}], "energy_above_that_mixture_meV_per_atom": 44}, "notes_on_the_results": {"notes": ["No lower state came from starting with parallel or opposed spins."]}, "run_times": {"relaxation_and_ground_state": ["The learned potential PET-MAD, first guess at the structure, which DFT may not use (9 atoms): 16 s on 4 vCPUs (AMD EPYC).", "r²SCAN single point, 4 runs (9 atoms): from 14 s (240 k-points, light settings) to 31 s (72 k-points, spin-polarised) on 4 vCPUs (AMD EPYC), summing to 76 s.", "r²SCAN single point, 9 runs: from 9 s (9 atoms, 240 k-points, spin-polarised, light settings) to 38 s (18 atoms, 120 k-points, spin-polarised, light settings) on 16 vCPUs (AMD EPYC), summing to 2.5 min.", "r²SCAN relaxation, 2 runs (9 atoms): 19 s (240 k-points, 8 steps) and 21 s (576 k-points, 4 steps) on 16 vCPUs (AMD EPYC).", "r²SCAN single point with band energies (9 atoms, 288 k-points, bands at 414 k-points): 24 s on 16 vCPUs (AMD EPYC).", "r²SCAN single point with density of states (9 atoms, 162 k-points, 1,296-point k-mesh for the density of states): 13 s on 16 vCPUs (AMD EPYC).", "r²SCAN+SOC single point with density of states (9 atoms, 162 k-points, 1,296-point k-mesh for the density of states): 61 s on 16 vCPUs (AMD EPYC).", "Together these used 83 vCPU-minutes."]}}